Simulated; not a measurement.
{"formula": "MnGeS3", "space_group": "P2_1/c", "property": "band gap", "method": {"name": "HSE06, without phonons or spin–orbit coupling", "program": "dft", "known_error": "In our tests on eight chalcogenides of divalent manganese, HSE06 missed the measured gap by 0.3 eV on average, and was about 1 eV too narrow in the one oxide."}, "notes": ["Whether the gap is direct is judged in the zone of the magnetic cell, which is twice as large as the crystal's primitive cell and folds its bands.", "Excitations within a partly filled d shell can absorb light far below this gap.", "The remaining notes are on the crystal's structure and ground state.", "A non-collinear magnetic order, of which none was calculated, may be lower.", "r²SCAN+rVV10 can choose the wrong magnetic order, or give one to a crystal that really has none."], "caution": "The crystal's structure or ground state is in some doubt; see the notes after the results.", "structure": {"cell": {"a": 8.57, "b": 8.349, "c": 6.698, "beta": 93.41}, "sites": [["Mn", "4e", 0.011, 0.066, 0.2147], ["Ge", "4e", 0.3041, 0.6971, 0.4934], ["S", "4e", 0.0816, 0.6631, 0.9577], ["S", "4e", 0.2148, 0.0532, 0.9764], ["S", "4e", 0.4651, 0.7544, 0.7534]], "relaxed_in": "r²SCAN+rVV10", "starting_structure": "a calculated one from the Open Quantum Materials Database"}, "values": {"band_gap_eV": 2.85, "gap_type": "indirect", "least_direct_gap_eV": 3.07}, "ground_state": {"method": "r²SCAN+rVV10", "program": "dft", "energy_above_hull_meV_per_atom": 62, "band_gap_eV": 1.79, "magnetic_order": "antiferromagnetic"}, "notes_on_the_results": {"notes": ["The remaining notes are on the crystal's structure and ground state.", "The crystal's relaxation moved far from the starting structure."]}, "run_times": {"this_property": ["HSE06 single point with band energies (40 atoms, 8 k-points, bands at 5 k-points, spin-polarised): 68 s on 32 vCPUs (AMD EPYC)."]}}